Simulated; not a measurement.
{"material": "Sr₀.₅Pb₀.₅ZrO₃/Sr₀.₅Pb₀.₅Zr₀.₅Ti₀.₅O₃ on BaSnO₃(001)", "family": "junctions of perovskite oxides", "design": {"substrate": "BaSnO3", "face": "001", "first": "Sr0.5Pb0.5ZrO3", "second": "Sr0.5Pb0.5Zr0.5Ti0.5O3"}, "junction": "Sr₀.₅Pb₀.₅ZrO₃/Sr₀.₅Pb₀.₅Zr₀.₅Ti₀.₅O₃ on BaSnO₃(001)", "structure": "perovskite", "substrate": "BaSnO₃", "face": "(001)", "method": {"program": "dft", "version": "0.2.0 for most permittivities and relaxations of superlattices", "settings": "PAW at 520 eV. Each layer is relaxed in r²SCAN as a strained bulk crystal. Its band edges are those of a dielectric-dependent hybrid, which is PBE0 with its share of exact exchange set once to the inverse of the layer's electronic permittivity in r²SCAN. r²SCAN adds the shifts from a finer k-mesh and from spin–orbit coupling. The potentials at the atoms of an r²SCAN superlattice line up the two layers, whose middles are held while the interfaces relax, and the barriers are the mean of its two interfaces'."}, "check_against_measurements": {"summary": "The barrier for holes was compared with five measured junctions (Schafranek et al., 2011; Treske et al., 2015; Baniecki et al., 2017; Kim et al., 2019; Hoffmann et al., 2026), which are too few for a verdict. Two of the five are photoemission values that their authors think 0.3 and 0.4 eV too small, and two more junctions were left out since laboratories disagree. Its mean error was 0.58 eV in a value, more than the measured values' mean size of 0.34 eV, and 0.43 eV in a change between two junctions, which beats predicting no change (0.73 eV) only through one of the five. Two barriers calculated as 1.1 eV were measured as 0.16 and 0.30 eV, and one calculated as −0.54 eV as 0.15 eV. HSE06, which hadn't been chosen beforehand, did better on the same five, with 0.37 eV in a value and 0.16 eV in a change. The barrier for electrons did worse than predicting no change, with a mean error of 1.2 eV on six junctions, whose values were derived from valence offsets and gaps, or from tunnelling fits that their authors call underestimates (Kim et al., 2017 and 2019; Cho et al., 2021). Alloys and the gaps are unchecked.", "properties": {"barrier for holes": {"bar": "missed, with too few cases, an error in a change of 0.43 eV, against a bar of 0.35 and 0.73 for predicting no change, and an error in a value of 0.58 eV, against a bar of 0.17", "least_change_taken_as_resolved": "0.75 eV"}}, "failed": {"barrier for electrons": "an error in a change of 0.83 eV, against a bar of 0.13 and 0.27 for predicting no change"}}, "warnings": "An alloy is one small ordered cell, the interfaces are undoped, and the atoms don't vibrate. Whether a layer could be grown, or would relax its strain, separate or take another structure, is untested. Each bulk layer keeps a centre of inversion, so a ferroelectric is calculated unpolarised. The superlattice's free planes can polarise. In five junctions with a titanate, barring their moves in the plane changed the r²SCAN line-up by up to 0.05 eV. Relaxed in the DFT code's r²SCAN, eleven alloys' lattice constants lay from 0.1% below to 0.8% above the interpolated ones, so an alloy's strains can be out by that much. Two B cations in equal amounts are in rock-salt order, whose gap may be far from a random alloy's. The layers share an AO plane at one interface and a BO₂ plane at the other, and the barriers are the mean of the two. Those planes leave no charge even where the cations' valences differ, so any electron gas is left out.", "definitions": "The barrier for electrons is the second layer's conduction edge less the first's, and that for holes is the first's valence edge less the second's. Of the four methods, the last is the result, and the only one that the check against measurements speaks of. The substrate only sets the lattice in the plane. Strain is positive under tension, against a lattice that in an alloy is interpolated linearly between calculated ones.", "barriers_from_the_first_layer_into_the_second_eV": {"r²SCAN": {"electrons": -1.151, "holes": 0.068}, "HSE06": {"electrons": -1.026, "holes": 0.057}, "dielectric-dependent hybrid": {"electrons": -1.119, "holes": -0.042}, "that hybrid with spin–orbit coupling": {"electrons": -0.972, "holes": -0.04}}, "calculated_alignment": "between straddling and staggered, as one barrier is under 0.1 eV", "layers": [{"material": "Sr₀.₅Pb₀.₅ZrO₃", "is_an_ordered_model_of_an_alloy": true, "strains_along_the_cell_vectors_in_the_plane_percent": [0.22, 0.22], "principal_strains_in_the_plane_percent": [0.22, 0.22], "strain_along_the_growth_percent": -0.22, "mean_bonds_A": {"Zr–O": 2.106}, "mean_B_O_B_angles_degrees": {"in the plane": 157.0, "across the plane": 156.3}, "electronic_permittivity_r2scan": 5.02, "share_of_exact_exchange": 0.199, "orbitals_of_the_edges_r2scan": {"valence": {"O 2p": 0.77, "Pb 6s": 0.221}, "conduction": {"O 2s": 0.007, "O 2p": 0.017, "Zr 4d": 0.912, "Pb 6p": 0.061}}, "gap_eV": {"r²SCAN": 3.45, "HSE06": 4.195, "dielectric-dependent hybrid": 4.514, "that hybrid with spin–orbit coupling": 4.332}, "structure_before_relaxing_A": {"symbols": ["O", "O", "O", "O", "O", "O", "O", "O", "O", "O", "O", "O", "Zr", "Zr", "Zr", "Zr", "Sr", "Pb", "Sr", "Pb"], "cell": [[5.842, 0.0, 0.0], [0.0, 5.842, 0.0], [0.0, 0.0, 8.231989]], "positions": [[1.31445, 1.60655, -0.205811], [4.23545, 1.31445, 0.205811], [1.60655, 4.52755, -0.205811], [4.52755, 4.23545, 0.205811], [0.292084, 0.0, 2.057997], [2.628916, 2.921, 2.057997], [1.31445, 1.60655, 4.321806], [4.23545, 1.31445, 3.910184], [1.60655, 4.52755, 4.321806], [4.52755, 4.23545, 3.910184], [-0.292084, 0.0, 6.173992], [3.213084, 2.921, 6.173992], [0.0, 0.0, 0.0], [2.921, 2.921, 0.0], [0.0, 0.0, 4.115995], [2.921, 2.921, 4.115995], [2.921, 0.0, 2.057997], [0.0, 2.921, 2.057997], [2.921, 0.0, 6.173992], [0.0, 2.921, 6.173992]]}, "structure_after_relaxing_A": {"symbols": ["O", "O", "O", "O", "O", "O", "O", "O", "O", "O", "O", "O", "Zr", "Zr", "Zr", "Zr", "Sr", "Pb", "Sr", "Pb"], "cell": [[5.842, 0.0, 0.0], [0.0, 5.842, 0.0], [0.0, 0.0, 8.224768]], "positions": [[1.29392, 1.629002, 7.868196], [4.168701, 1.250431, 0.284276], [1.673299, 4.591569, 7.940493], [4.54808, 4.212998, 0.356573], [0.429002, 0.073785, 2.056192], [2.500002, 2.991022, 2.056192], [1.29392, 1.629002, 4.468957], [4.168701, 1.250431, 3.828109], [1.673299, 4.591569, 4.39666], [4.54808, 4.212998, 3.755812], [5.412998, -0.073785, 6.168576], [3.341998, 2.850978, 6.168576], [0.0, 0.0, -0.0], [2.921, 2.921, -0.0], [0.0, 0.0, 4.112384], [2.921, 2.921, 4.112384], [2.949441, -0.151105, 2.056192], [-0.059453, 2.839175, 2.056192], [2.892559, 0.151105, 6.168576], [0.059453, 3.002825, 6.168576]]}}, {"material": "Sr₀.₅Pb₀.₅Zr₀.₅Ti₀.₅O₃", "is_an_ordered_model_of_an_alloy": true, "strains_along_the_cell_vectors_in_the_plane_percent": [2.74, 2.74], "principal_strains_in_the_plane_percent": [2.74, 2.74], "strain_along_the_growth_percent": -1.89, "mean_bonds_A": {"Zr–O": 2.114, "Ti–O": 1.994}, "mean_B_O_B_angles_degrees": {"in the plane": 165.8, "across the plane": 161.0}, "electronic_permittivity_r2scan": 5.68, "share_of_exact_exchange": 0.176, "orbitals_of_the_edges_r2scan": {"valence": {"O 2p": 0.776, "Pb 6s": 0.207, "Pb 6p": 0.012}, "conduction": {"O 2p": 0.018, "Zr 4d": 0.218, "Ti 3d": 0.729, "Pb 6p": 0.031}}, "gap_eV": {"r²SCAN": 2.367, "HSE06": 3.225, "dielectric-dependent hybrid": 3.353, "that hybrid with spin–orbit coupling": 3.319}, "structure_before_relaxing_A": {"symbols": ["O", "O", "O", "O", "O", "O", "O", "O", "O", "O", "O", "O", "Zr", "Ti", "Ti", "Zr", "Sr", "Pb", "Sr", "Pb"], "cell": [[5.842, 0.0, 0.0], [0.0, 5.842, 0.0], [0.0, 0.0, 7.912455]], "positions": [[1.31445, 1.60655, -0.197792], [4.23545, 1.31445, 0.197792], [1.60655, 4.52755, -0.197792], [4.52755, 4.23545, 0.197792], [0.292128, 0.0, 1.978114], [2.628872, 2.921, 1.978114], [1.31445, 1.60655, 4.15402], [4.23545, 1.31445, 3.758435], [1.60655, 4.52755, 4.15402], [4.52755, 4.23545, 3.758435], [-0.292128, 0.0, 5.934341], [3.213128, 2.921, 5.934341], [0.0, 0.0, 0.0], [2.921, 2.921, 0.0], [0.0, 0.0, 3.956227], [2.921, 2.921, 3.956227], [2.921, 0.0, 1.978114], [0.0, 2.921, 1.978114], [2.921, 0.0, 5.934341], [0.0, 2.921, 5.934341]]}, "structure_after_relaxing_A": {"symbols": ["O", "O", "O", "O", "O", "O", "O", "O", "O", "O", "O", "O", "Zr", "Ti", "Ti", "Zr", "Sr", "Pb", "Sr", "Pb"], "cell": [[5.842, 0.0, 0.0], [0.0, 5.842, 0.0], [-0.038748, 6e-05, 7.889775]], "positions": [[1.483545, 1.47779, 7.637698], [4.319573, 1.477607, 0.251573], [1.483679, 4.364452, 7.638202], [4.319707, 4.36427, 0.252077], [0.344432, 0.000263, 2.044609], [2.607512, 2.920594, 1.901054], [1.416895, 1.405733, 4.204216], [4.38629, 1.405649, 3.686041], [1.416962, 4.436411, 4.203735], [4.386357, 4.436327, 3.685559], [5.458821, -0.000204, 5.845166], [3.19574, 2.921465, 5.988721], [0.0, -0.0, 0.0], [2.921, 2.921, 0.0], [-0.019374, 3e-05, 3.944888], [2.901626, 2.92103, 3.944888], [2.909559, 0.000153, 1.966649], [-0.159757, 2.921204, 1.973557], [2.893693, -9.3e-05, 5.923126], [0.121009, 2.920855, 5.916219]]}}], "superlattice": {"thicknesses_A": {"Sr₀.₅Pb₀.₅Zr₀.₅Ti₀.₅O₃": 21.7, "Sr₀.₅Pb₀.₅ZrO₃": 26.7}, "atoms_held": [1, 3, 6, 8, 11, 14, 17, 20, 23, 26, 29, 31, 34, 36, 39, 42, 45, 48, 51, 53, 56, 59, 63, 66, 70, 73, 76, 79, 82, 85, 89, 92, 95, 98, 102, 105, 108, 111, 115, 118], "structure_before_relaxing_A": {"symbols": ["O", "O", "O", "O", "O", "O", "O", "O", "O", "O", "O", "O", "O", "O", "O", "O", "O", "O", "O", "O", "O", "O", "O", "O", "O", "O", "O", "O", "O", "O", "O", "O", "O", "Zr", "Zr", "Zr", "Ti", "Ti", "Ti", "Ti", "Ti", "Zr", "Zr", "Zr", "Sr", "Sr", "Sr", "Pb", "Pb", "Pb", "Sr", "Sr", "Pb", "Pb", "Pb", "O", "O", "O", "O", "O", "O", "O", "O", "O", "O", "O", "O", "O", "O", "O", "O", "O", "O", "O", "O", "O", "O", "O", "O", "O", "O", "O", "O", "O", "O", "O", "O", "O", "O", "O", "O", "O", "O", "O", "Zr", "Zr", "Zr", "Zr", "Zr", "Zr", "Zr", "Zr", "Zr", "Zr", "Zr", "Zr", "Zr", "Sr", "Sr", "Sr", "Pb", "Pb", "Pb", "Sr", "Sr", "Sr", "Sr", "Pb", "Pb", "Pb"], "cell": [[5.842, 0.0, 0.0], [0.0, 5.842, 0.0], [-0.106557, 0.000165, 48.427377]], "positions": [[1.415736, 1.477895, 48.1753], [1.483545, 1.47779, 7.637698], [1.444797, 1.47785, 15.527473], [4.280825, 1.477667, 8.141348], [4.242077, 1.477727, 16.031123], [1.41587, 4.364557, 48.175804], [1.483679, 4.364452, 7.638202], [1.444931, 4.364512, 15.527977], [4.280959, 4.36433, 8.141852], [4.242211, 4.36439, 16.031627], [0.344432, 0.000263, 2.044609], [0.305684, 0.000323, 9.934384], [0.266936, 0.000383, 17.824159], [2.607512, 2.920594, 1.901054], [2.568764, 2.920654, 9.790829], [2.530016, 2.920714, 17.680604], [1.416895, 1.405733, 4.204216], [1.378147, 1.405793, 12.093991], [1.339399, 1.405853, 19.983766], [4.38629, 1.405649, 3.686041], [4.347542, 1.405709, 11.575816], [4.308794, 1.405769, 19.465591], [1.416962, 4.436411, 4.203735], [1.378214, 4.436471, 12.09351], [1.339466, 4.436531, 19.983285], [4.386357, 4.436327, 3.685559], [4.347609, 4.436387, 11.575334], [4.308861, 4.436447, 19.465109], [5.458821, 5.841796, 5.845166], [5.420073, 5.841856, 13.734941], [3.19574, 2.921465, 5.988721], [3.156992, 2.921525, 13.878496], [3.118244, 2.921585, 21.768271], [-0.0, 0.0, -0.0], [5.803252, 6e-05, 7.889775], [5.764504, 0.00012, 15.77955], [2.882252, 2.92106, 7.889775], [2.843504, 2.92112, 15.77955], [5.822626, 3e-05, 3.944888], [5.783878, 9e-05, 11.834663], [5.74513, 0.00015, 19.724438], [2.901626, 2.92103, 3.944888], [2.862878, 2.92109, 11.834663], [2.82413, 2.92115, 19.724438], [2.909559, 0.000153, 1.966649], [2.870811, 0.000213, 9.856424], [2.832063, 0.000273, 17.746199], [5.682243, 2.921204, 1.973557], [5.643495, 2.921264, 9.863332], [5.604747, 2.921324, 17.753107], [2.893693, 5.841907, 5.923126], [2.854945, 5.841967, 13.812901], [0.121009, 2.920855, 5.916219], [0.082261, 2.920915, 13.805994], [0.043513, 2.920975, 21.695769], [1.187363, 1.629167, 23.396501], [1.187363, 1.629167, 31.621269], [1.187363, 1.629167, 39.846037], [4.062144, 1.250596, 24.037349], [4.062144, 1.250596, 32.262117], [4.062144, 1.250596, 40.486885], [4.168701, 1.250431, 0.284276], [1.566742, 4.591734, 23.468798], [1.566742, 4.591734, 31.693566], [1.566742, 4.591734, 39.918334], [4.441523, 4.213163, 24.109646], [4.441523, 4.213163, 32.334414], [4.441523, 4.213163, 40.559182], [4.54808, 4.212998, 0.356573], [0.322445, 0.07395, 25.809265], [0.322445, 0.07395, 34.034033], [0.322445, 0.07395, 42.258801], [2.393445, 2.991187, 25.809265], [2.393445, 2.991187, 34.034033], [2.393445, 2.991187, 42.258801], [1.187363, 1.629167, 28.22203], [1.187363, 1.629167, 36.446798], [1.187363, 1.629167, 44.671566], [4.062144, 1.250596, 27.581182], [4.062144, 1.250596, 35.80595], [4.062144, 1.250596, 44.030718], [1.566742, 4.591734, 28.149733], [1.566742, 4.591734, 36.374501], [1.566742, 4.591734, 44.599269], [4.441523, 4.213163, 27.508885], [4.441523, 4.213163, 35.733653], [4.441523, 4.213163, 43.958421], [5.306441, 5.76838, 21.696881], [5.306441, 5.76838, 29.921649], [5.306441, 5.76838, 38.146417], [5.306441, 5.76838, 46.371185], [3.235441, 2.851143, 29.921649], [3.235441, 2.851143, 38.146417], [3.235441, 2.851143, 46.371185], [5.735443, 0.000165, 23.753073], [5.735443, 0.000165, 31.977841], [5.735443, 0.000165, 40.202609], [2.814443, 2.921165, 23.753073], [2.814443, 2.921165, 31.977841], [2.814443, 2.921165, 40.202609], [2.921, 2.921, -0.0], [5.735443, 0.000165, 27.865457], [5.735443, 0.000165, 36.090225], [5.735443, 0.000165, 44.314993], [2.814443, 2.921165, 27.865457], [2.814443, 2.921165, 36.090225], [2.814443, 2.921165, 44.314993], [2.842884, 5.69106, 25.809265], [2.842884, 5.69106, 34.034033], [2.842884, 5.69106, 42.258801], [5.67599, 2.83934, 25.809265], [5.67599, 2.83934, 34.034033], [5.67599, 2.83934, 42.258801], [2.786002, 0.15127, 21.696881], [2.786002, 0.15127, 29.921649], [2.786002, 0.15127, 38.146417], [2.786002, 0.15127, 46.371185], [-0.047104, 3.00299, 29.921649], [-0.047104, 3.00299, 38.146417], [-0.047104, 3.00299, 46.371185]]}, "structure_after_relaxing_A": {"symbols": ["O", "O", "O", "O", "O", "O", "O", "O", "O", "O", "O", "O", "O", "O", "O", "O", "O", "O", "O", "O", "O", "O", "O", "O", "O", "O", "O", "O", "O", "O", "O", "O", "O", "Zr", "Zr", "Zr", "Ti", "Ti", "Ti", "Ti", "Ti", "Zr", "Zr", "Zr", "Sr", "Sr", "Sr", "Pb", "Pb", "Pb", "Sr", "Sr", "Pb", "Pb", "Pb", "O", "O", "O", "O", "O", "O", "O", "O", "O", "O", "O", "O", "O", "O", "O", "O", "O", "O", "O", "O", "O", "O", "O", "O", "O", "O", "O", "O", "O", "O", "O", "O", "O", "O", "O", "O", "O", "O", "O", "Zr", "Zr", "Zr", "Zr", "Zr", "Zr", "Zr", "Zr", "Zr", "Zr", "Zr", "Zr", "Zr", "Sr", "Sr", "Sr", "Pb", "Pb", "Pb", "Sr", "Sr", "Sr", "Sr", "Pb", "Pb", "Pb"], "cell": [[5.842, 0.0, 0.0], [0.0, 5.842, 0.0], [-0.106557, 0.000165, 48.427377]], "positions": [[1.219368, 1.560492, 48.035795], [1.483545, 1.47779, 7.637698], [1.399914, 1.536959, 15.55522], [4.280825, 1.477667, 8.141348], [4.199512, 1.490973, 16.034143], [1.48792, 4.536791, 48.094825], [1.483679, 4.364452, 7.638202], [1.430225, 4.415736, 15.517144], [4.280959, 4.36433, 8.141852], [4.204716, 4.406259, 15.969615], [0.32906, -0.163165, 2.03797], [0.305684, 0.000323, 9.934384], [0.232469, 0.170527, 17.823539], [2.557499, 2.893183, 1.957101], [2.568764, 2.920654, 9.790829], [2.527272, 3.024072, 17.671452], [1.425812, 1.303263, 4.180353], [1.378147, 1.405793, 12.093991], [1.332362, 1.519998, 19.954809], [4.362674, 1.30144, 3.766513], [4.347542, 1.405709, 11.575816], [4.293761, 1.483495, 19.467177], [1.414915, 4.343742, 4.223106], [1.378214, 4.436471, 12.09351], [1.375554, 4.565607, 19.917287], [4.370383, 4.360237, 3.686887], [4.347609, 4.436387, 11.575334], [4.302678, 4.544874, 19.545037], [5.47079, 5.680888, 5.846465], [5.420073, 5.841856, 13.734941], [3.196049, 2.898395, 6.005841], [3.156992, 2.921525, 13.878496], [3.136433, 2.938677, 21.736854], [-0.040692, 0.082888, -0.059136], [5.803252, 6e-05, 7.889775], [5.762609, -0.092503, 15.760259], [2.882252, 2.92106, 7.889775], [2.891979, 2.879854, 15.780916], [5.823082, 0.121839, 3.953084], [5.783878, 9e-05, 11.834663], [5.754758, -0.128127, 19.74283], [2.917644, 2.926896, 3.965342], [2.862878, 2.92109, 11.834663], [2.848105, 2.918325, 19.707637], [2.897454, -0.017263, 2.005607], [2.870811, 0.000213, 9.856424], [2.828699, -0.075489, 17.735325], [5.792498, 3.229035, 2.045354], [5.643495, 2.921264, 9.863332], [5.751601, 2.599055, 17.755116], [2.89849, 5.866631, 5.93811], [2.854945, 5.841967, 13.812901], [0.09113, 3.133681, 5.926856], [0.082261, 2.920915, 13.805994], [-0.043157, 2.624853, 21.645039], [1.180938, 1.665029, 23.475113], [1.187363, 1.629167, 31.621269], [1.203341, 1.600085, 39.847935], [4.100612, 1.278441, 24.011513], [4.062144, 1.250596, 32.262117], [4.047499, 1.240782, 40.465235], [4.127288, 1.219436, 0.172785], [1.626236, 4.653333, 23.544034], [1.566742, 4.591734, 31.693566], [1.529003, 4.558704, 39.872639], [4.432912, 4.262829, 24.086002], [4.441523, 4.213163, 32.334414], [4.419055, 4.225726, 40.524799], [4.512598, 4.222765, 0.255977], [0.322681, 0.172203, 25.809593], [0.322445, 0.07395, 34.034033], [0.309054, -0.13474, 42.239216], [2.387555, 2.975997, 25.825817], [2.393445, 2.991187, 34.034033], [2.409896, 3.033979, 42.23382], [1.184264, 1.643506, 28.213093], [1.187363, 1.629167, 36.446798], [1.230814, 1.56272, 44.609814], [4.084511, 1.275318, 27.573321], [4.062144, 1.250596, 35.80595], [4.050102, 1.24154, 44.009059], [1.567957, 4.602081, 28.143867], [1.566742, 4.591734, 36.374501], [1.492888, 4.527403, 44.614866], [4.415149, 4.254187, 27.529572], [4.441523, 4.213163, 35.733653], [4.409411, 4.226237, 43.947293], [5.432493, 6.020102, 21.657798], [5.312981, 5.851538, 29.92312], [5.306441, 5.76838, 38.146417], [5.288225, 5.673915, 46.332075], [3.220497, 2.837662, 29.92562], [3.235441, 2.851143, 38.146417], [3.239519, 2.873527, 46.315981], [5.777461, -0.068081, 23.768321], [5.735443, 0.000165, 31.977841], [5.723058, 0.035785, 40.181354], [2.837452, 2.914174, 23.782067], [2.814443, 2.921165, 31.977841], [2.806128, 2.926651, 40.187881], [2.906454, 2.932562, -0.081242], [5.73808, -0.031795, 27.88164], [5.735443, 0.000165, 36.090225], [5.717944, 0.06195, 44.279066], [2.839552, 2.926603, 27.870206], [2.814443, 2.921165, 36.090225], [2.793352, 2.919498, 44.283697], [2.866117, 5.695695, 25.801902], [2.842884, 5.69106, 34.034033], [2.83127, 5.71218, 42.236523], [5.748616, 2.68786, 25.798508], [5.67599, 2.83934, 34.034033], [5.674533, 3.086557, 42.244448], [2.849034, 0.027384, 21.679254], [2.790974, 0.144744, 29.919622], [2.786002, 0.15127, 38.146417], [2.760352, 0.139499, 46.336494], [-0.028357, 2.913764, 29.914612], [-0.047104, 3.00299, 38.146417], [-0.078044, 3.183355, 46.336983]]}}, "run_times": ["r²SCAN relaxation of a strained layer in the DFT code, 4 runs (20 atoms): 30 to 67 s each on 16 vCPUs (AMD EPYC).", "r²SCAN bands and permittivity of a strained layer in the DFT code, 2 runs (20 atoms): 70 to 104 s each on 16 vCPUs (AMD EPYC).", "r²SCAN, HSE06, dielectric-dependent hybrid and spin–orbit levels of a strained layer in the DFT code, 2 runs (20 atoms): 147 to 293 s each on 16 vCPUs (AMD EPYC, Intel Xeon).", "r²SCAN relaxation of the superlattice (120 atoms): 337 s on 16 vCPUs (AMD EPYC)."]}